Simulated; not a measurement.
{"formula": "K5H3F2", "space_group": "C2/m", "property": "refractive index and optical absorption", "method": {"name": "r²SCAN by independent particles, moved to HSE06's gap, without excitons, local fields, phonons or spin–orbit coupling", "program": "dft", "known_error": "In our tests on 54 crystals with direct gaps over 1.2 eV, it missed the refractive index measured below the gap by 3% on average, while Abbe numbers were about a quarter too high, and absorption near the edge was often only half the measured."}, "notes": ["The onsets rest on HSE06's gap, which is too narrow in such halides, and leave out excitons, which lower a real edge and so take back part of that error. In our tests on five, that gap lay from 1.5 eV under the measured edge of absorption to 0.3 above it.", "Coordinates of k are in the reciprocal axes of the conventional cell.", "The remaining notes are on the crystal's structure and ground state.", "The gap in r²SCAN is typically 20 to 30% too narrow, by our tests."], "structure": {"cell": {"a": 12.867, "b": 3.885, "c": 9.518, "beta": 119.45}, "sites": [["K", "2a", 0, 0, 0], ["K", "4i", 0.1982, 0, 0.8116], ["K", "4i", 0.4032, 0, 0.6072], ["H", "2c", 0, 0, 0.5], ["H", "4i", 0.2015, 0, 0.2951], ["F", "4i", 0.4007, 0, 0.0972]], "relaxed_in": "r²SCAN", "starting_structure": "a calculated one from the Alexandria database"}, "values": {"refractive_index_at_long_wavelengths": 1.51, "electronic_permittivity": 2.28, "refractive_index_at_589_nm": 1.54, "birefringence_at_long_wavelengths": 0.003, "birefringence_at_589_nm": 0.004, "abbe_number": 27, "onset_of_direct_absorption_at_1_per_μm_eV": 5.22, "onset_above_band_gap_eV": 0.2, "onset_of_direct_absorption_at_10_per_μm_eV": 5.37, "direct_absorption_at_589_nm_per_μm": 0, "efficiency_of_an_ideal_solar_cell_0.5_μm_thick_by_direct_absorption_percent": 0.0}, "ground_state": {"method": "r²SCAN", "program": "dft", "energy_above_hull_meV_per_atom": 6, "magnetic_order": "none"}, "notes_on_the_results": {"notes": ["Every transition is moved up by 0.69 eV, which makes the least direct gap 5.21 eV, as in HSE06. The band gap in HSE06 is 5.02 eV, and without phonons nothing is absorbed between the two.", "The transition across r²SCAN's least direct gap, at the zone-boundary point k = (0, 0, 0.5), is allowed: its Kane energy 2|p|²/m is 1.98 eV, as a mean over polarisations.", "Some polarisation reaches 1 per μm at 5.21 eV, and at 5.35 eV all of them do, a spread of 0.13 eV. The first polarisation lies at 6° from a and the last nearly perpendicular to the ab plane, 88° apart.", "Up to 12 eV, the mean ε₂, smoothed by 0.1 eV, has peaks of 2.6 at 6.2 eV, 2.3 at 6.8 eV and 1.4 at 9.9 eV."]}, "run_times": {"this_property": ["HSE06 single point with band energies (10 atoms, 30 k-points, bands at 6 k-points): 8 s on 16 vCPUs (AMD EPYC).", "r²SCAN single point with independent-particle optics (10 atoms, 108 k-points, 71 bands, k·p interpolation between the k-points): 43 s on 4 vCPUs (Intel Xeon).", "r²SCAN single point with independent-particle optics (10 atoms, 108 k-points, 1 k-point for the optics, 24 empty bands): 16 s on 4 vCPUs (Intel Xeon).", "Together these used 6.1 vCPU-minutes."]}}